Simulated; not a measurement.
{"formula": "Pb2O3", "space_group": "P2_1/c", "property": "Bader charges", "method": {"name": "r²SCAN, with Bader's analysis of the density", "program": "our DFT code", "known_error": "In our tests on over 100 crystals, our DFT code's and VASP's mean charges of an element differed by 0.01 e in the median, and by about 0.3 e at most, in perchlorates, where our DFT code's match a calculation with all the electrons."}, "notes": ["Sites are numbered by element in the order of the structure's list, and are given only where an element's atoms differ by 0.05 e or more.", "A Bader charge is not an oxidation state: in a salt it's usually smaller, and in an alloy it also counts how the atoms share the space.", "Our own script averages the atoms' charges, and gives any maximum of the density on a bond between two like atoms of a non-metal or metalloid to those atoms.", "The values leave out spin–orbit coupling.", "The remaining notes are on the crystal's structure and ground state.", "The gap in r²SCAN is typically 20 to 30% too narrow, by our tests."], "caution": "The crystal's structure or ground state is in some doubt; see the notes after the results.", "values": {"mean_charges_e": {"Pb": 1.74, "O": -1.16}, "charges_of_unlike_sites_e": {"Pb1": 2.11, "Pb2": 1.37}, "mean_basin_volumes_Å3": {"Pb": 18.1, "O": 14.0}}, "structure": {"cell": {"a": 7.603, "b": 5.672, "c": 7.878, "beta": 113.01}, "sites": [["Pb", "4e", 0.0872, 0.2457, 0.1165], ["Pb", "4e", 0.3876, 0.7421, 0.8498], ["O", "4e", 0.063, 0.0695, 0.3584], ["O", "4e", 0.1906, 0.5899, 0.5511], ["O", "4e", 0.3677, 0.1271, 0.762]], "relaxed_in": "r²SCAN", "starting_structure": "a calculated one from the Materials Project"}, "ground_state": {"method": "r²SCAN", "program": "our DFT code", "energy_above_hull_meV_per_atom": 9, "magnetic_order": "none"}, "notes_on_the_results": {"notes": ["The remaining notes are on the crystal's structure and ground state.", "Learned potentials relaxed some other structures of this formula and put them higher, and DFT didn't calculate them, so one may still be lower."]}, "run_times": {"this_property": ["Our DFT code, r²SCAN single point with Bader charges (20 atoms, 120 k-points): 9 s on 16 vCPUs (AMD EPYC)."]}}